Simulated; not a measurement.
{"material": "amorphous SiO₂/largely crystalline HfO₂ with an oxide layer of 50% Sn and 50% Sr", "family": "dipole layers between amorphous silica and largely crystalline hafnia", "design": {"dopant": "Sr", "codopant": "Sn", "share": 50}, "added_cations_1e14_per_cm2": {"Sn": 3.63, "Sr": 3.63}, "method": "Learned potentials made this structure. NEP89 quenched the two films, and PET-MAD relaxed them, and then, with every mass set to 25 u, melted the middle of the stack at 5000 K, held it at 3200 K for 4.5 ps, cooled it to 1400 K in 9 ps and then to 100 K, and relaxed it. r²SCAN at 500 eV (PAW, Γ point, dipole correction) then relaxed it for up to 12 steps, towards 0.12 eV/Å. Atoms tagged 0 stayed where the potentials put them, and those tagged 2 moved as one body. The undoped stacks' and crystalline oxides' values were calculated beforehand in the DFT code, with the same PAW files. A threshold shift is the vacuum step of a blank, which is the same stack with a layer of HfO₂, less this stack's.", "check_against_measurements": "This method missed its check: for six elements, differences between mean shifts were 0.32 V off, where 0.25 was allowed and predicting no change gives 0.44. That supports a large change's direction, and not its size. The other quantities are unchecked. No measured shift was compared for Sn. Measured with Sr alone, in other stacks: the most negative of five caps of unknown dose (Kirsch et al., Applied Physics Letters, 2008), whose shifts were 0.25 to 0.6 V in size (Sivasubramani et al., VLSI Symposium 2007).", "limits": "There is no silicon channel, gate metal or fixed charge, and the layer was put at the interface by hand. The potentials have no explicit long-range electrostatics. PET-MAD's energies favour large dipoles more than r²SCAN's do, so it probably exaggerates differences between layers. The slab's free faces can set its gap. The melt's height is fixed by an assumed volume for each oxide, which the added thickness mostly repeats.", "note": "This is one small glass. Its step scatters from glass to glass by 0.6 to 1.2 V, depending on the layer, so only the mean of many is a prediction. A state's shares are as the DFT code divides it among the atoms, and another division would give other shares.", "zero_of_the_shifts": "The blank only adds HfO₂ to HfO₂, which should shift nothing, yet its vacuum step lies 0.26 ± 0.05 V from that of the stack with no layer, for an unknown cause. So the zero of these shifts is unsure by about that much, and those from the blank were mostly more negative than the measured ones.", "threshold_shift_of_all_cells_V": {"mean": -0.624, "standard_error": 0.077, "cells": 123, "mean_from_the_stack_with_no_layer": -0.378}, "r2SCAN": {"vacuum_step_hafnia_less_silica_eV": -0.673, "slab_gap_eV": 2.461, "highest_filled_state_shares": {"O": 0.95, "Si": 0.0, "Hf": 0.01, "Sn": 0.02, "Sr": 0.02}, "lowest_empty_state_shares": {"O": 0.59, "Si": 0.05, "Hf": 0.02, "Sn": 0.31, "Sr": 0.03}, "threshold_shift_V": -1.007, "largest_force_left_eV_per_angstrom": 0.118, "dopants": {"Sn": {"effective_coordination_number": 4.25, "oxygen_bond_angstrom": 1.992, "share_of_its_oxygens_on_Si": 0.62, "share_of_its_oxygens_on_Hf": 0.19}, "Sr": {"effective_coordination_number": 4.33, "oxygen_bond_angstrom": 2.484, "share_of_its_oxygens_on_Si": 0.5, "share_of_its_oxygens_on_Hf": 0.31}}, "Si_O_Si_bridges": 41, "oxygens_on_one_Si": 13, "O_O_bonds": 0}, "structure_from_the_learned_potentials": {"cell_angstrom": [10.5, 10.5, 29.0], "elements": "O O Si O O Si O Si Si O O O Si O O O O O O O O O O Si O O O O O Si Si O Si Si O O O O Si O O O O Si Si O Si Si Si O O Si Si O Si O O O Si O O O Si O Si O O Si O O O Si O O Hf O O O Hf O Hf O O O O O O Hf O O Hf O O O O O Hf O Hf O Hf O Hf O Hf Hf O Hf Hf Hf O Hf O O Hf O O Hf O Hf O Hf O O O O O O O O Hf Hf O Hf O O O O Hf O Hf O O O Sn O Sn Sn O Sn O O O O O O O Sr O O Sr Sr Sr O", "tags": "10111001000001111011110001100110010111100010001010000010110100100001101012122121121112211211112112221122221222212121212211221221111211122221121211111111111111111111", "positions_angstrom": [[6.028, 7.213, 10.789], [4.267, 9.809, 8.626], [2.129, 2.859, 10.439], [9.63, 2.933, 13.21], [0.607, 2.813, 11.114], [1.011, 0.326, 6.579], [6.202, 9.382, 6.706], [7.94, 0.149, 11.99], [4.406, 6.244, 7.048], [1.91, 1.123, 5.478], [3.037, 5.492, 7.438], [6.726, 3.792, 5.018], [10.164, 8.204, 6.466], [1.013, 6.668, 9.963], [9.443, 0.204, 12.612], [2.558, 8.561, 12.976], [8.619, 3.852, 10.975], [7.624, 4.59, 7.436], [2.516, 9.464, 10.46], [6.865, 0.071, 13.189], [3.005, 3.586, 11.63], [2.673, 1.446, 9.806], [8.337, 10.475, 7.696], [10.288, 6.881, 9.008], [7.386, 8.302, 8.745], [2.011, 3.917, 9.214], [7.806, 9.291, 11.107], [5.408, 3.419, 7.3], [9.9, 5.67, 8.002], [2.848, 9.839, 12.074], [5.457, 9.804, 13.373], [10.489, 1.35, 7.284], [3.357, 1.663, 6.004], [9.462, 6.707, 11.911], [8.288, 2.269, 6.365], [10.306, 5.312, 12.136], [10.29, 7.932, 12.488], [4.385, 2.743, 13.743], [7.294, 7.959, 10.304], [9.252, 4.658, 5.514], [2.946, 2.609, 7.285], [0.332, 9.541, 5.853], [4.487, 10.06, 12.083], [2.288, 4.052, 7.614], [7.985, 3.82, 6.046], [8.599, 2.178, 9.0], [7.733, 2.742, 10.216], [4.647, 9.438, 7.085], [2.82, 10.423, 9.167], [0.233, 6.815, 5.831], [1.908, 10.267, 7.803], [6.268, 4.406, 8.289], [8.918, 1.454, 7.603], [4.84, 5.424, 5.682], [3.089, 3.573, 13.306], [10.433, 8.205, 8.081], [3.114, 5.893, 18.238], [6.456, 3.612, 9.683], [7.622, 9.087, 7.36], [8.95, 7.002, 10.296], [4.16, 0.255, 6.232], [5.475, 5.844, 8.256], [9.965, 3.752, 11.844], [4.175, 7.852, 6.838], [10.364, 5.351, 6.47], [8.543, 8.26, 6.307], [1.026, 4.237, 6.613], [7.16, 7.324, 13.906], [5.828, 8.198, 13.544], [4.233, 2.712, 5.088], [7.458, 1.479, 11.164], [5.255, 3.833, 5.703], [6.538, 6.008, 14.717], [6.662, 0.693, 23.921], [6.921, 2.433, 19.822], [6.665, 4.192, 23.931], [1.411, 0.691, 23.922], [0.274, 0.653, 20.342], [2.706, 9.433, 23.553], [0.327, 7.69, 20.305], [7.009, 5.956, 19.838], [9.432, 2.44, 22.162], [8.066, 0.68, 20.152], [4.469, 4.124, 16.373], [5.37, 2.408, 18.449], [9.104, 7.692, 23.974], [6.71, 5.939, 21.97], [4.489, 4.305, 18.476], [8.033, 4.173, 19.971], [6.707, 9.442, 21.964], [1.74, 5.875, 19.79], [2.784, 0.789, 19.77], [2.841, 7.645, 20.006], [5.546, 4.26, 20.284], [6.711, 2.449, 21.968], [9.726, 4.3, 16.488], [9.514, 4.161, 18.421], [1.459, 5.937, 21.97], [2.709, 2.436, 23.556], [6.663, 7.694, 23.923], [6.938, 9.417, 19.842], [8.423, 6.04, 18.318], [7.958, 9.439, 23.548], [4.179, 9.435, 22.162], [0.045, 0.69, 22.448], [7.959, 2.438, 23.552], [8.334, 2.348, 18.289], [7.959, 5.939, 23.555], [2.708, 5.934, 23.557], [0.044, 7.689, 22.449], [3.852, 7.686, 23.98], [4.364, 0.517, 18.529], [3.857, 4.185, 23.982], [0.348, 9.462, 18.347], [5.293, 7.687, 22.452], [0.43, 6.023, 18.31], [4.181, 5.937, 22.169], [9.491, 0.671, 18.727], [1.411, 7.686, 23.925], [0.048, 4.19, 22.452], [2.839, 3.905, 19.626], [1.725, 9.398, 19.78], [9.104, 0.687, 23.973], [9.43, 9.441, 22.156], [5.596, 9.393, 18.297], [3.852, 0.681, 23.975], [1.461, 2.446, 21.968], [1.695, 3.031, 13.95], [0.33, 4.204, 20.268], [5.554, 0.623, 20.301], [4.296, 7.632, 18.499], [5.298, 4.189, 22.456], [3.33, 5.177, 13.817], [1.531, 2.418, 19.9], [4.055, 7.377, 16.254], [4.184, 2.439, 22.168], [1.457, 9.438, 21.966], [9.107, 4.188, 23.976], [5.293, 0.687, 22.45], [8.121, 7.716, 20.176], [9.542, 7.718, 18.717], [1.414, 4.189, 23.93], [8.384, 9.433, 18.313], [9.432, 5.94, 22.166], [4.931, 1.842, 15.419], [8.215, 8.244, 14.714], [10.086, 8.793, 14.261], [0.479, 1.417, 13.382], [2.053, 0.697, 12.436], [4.64, 5.784, 15.304], [8.041, 6.566, 12.725], [5.552, 7.678, 20.253], [6.771, 2.178, 15.616], [3.089, 9.32, 18.173], [0.349, 2.338, 18.334], [4.72, 10.398, 14.678], [0.429, 0.041, 14.825], [8.049, 3.879, 14.932], [3.653, 1.179, 16.761], [5.673, 5.969, 18.278], [1.2, 5.516, 15.996], [3.096, 6.891, 11.136], [2.621, 9.365, 15.647], [0.636, 7.74, 15.511]]}, "structure_after_r2SCAN": {"cell_angstrom": [10.5, 10.5, 29.0], "elements": "O O Si O O Si O Si Si O O O Si O O O O O O O O O O Si O O O O O Si Si O Si Si O O O O Si O O O O Si Si O Si Si Si O O Si Si O Si O O O Si O O O Si O Si O O Si O O O Si O O Hf O O O Hf O Hf O O O O O O Hf O O Hf O O O O O Hf O Hf O Hf O Hf O Hf Hf O Hf Hf Hf O Hf O O Hf O O Hf O Hf O Hf O O O O O O O O Hf Hf O Hf O O O O Hf O Hf O O O Sn O Sn Sn O Sn O O O O O O O Sr O O Sr Sr Sr O", "tags": "10111001000001111011110001100110010111100010001010000010110100100001101012122121121112211211112112221122221222212121212211221221111211122221121211111111111111111111", "positions_angstrom": [[6.104, 7.123, 10.776], [4.267, 9.809, 8.626], [2.127, 2.81, 10.385], [9.713, 2.855, 13.177], [0.614, 2.728, 11.042], [1.011, 0.326, 6.579], [6.202, 9.382, 6.706], [7.974, 0.099, 11.935], [4.406, 6.244, 7.048], [1.91, 1.123, 5.478], [3.037, 5.492, 7.438], [6.726, 3.792, 5.018], [10.164, 8.204, 6.466], [1.003, 6.65, 9.968], [9.486, 0.188, 12.51], [2.586, 8.454, 12.914], [8.624, 3.795, 11.002], [7.624, 4.59, 7.436], [2.482, 9.422, 10.427], [6.901, -0.059, 13.122], [3.018, 3.515, 11.559], [2.693, 1.413, 9.777], [8.337, 10.475, 7.696], [10.288, 6.881, 9.008], [7.386, 8.302, 8.745], [2.004, 3.911, 9.202], [7.875, 9.24, 11.056], [5.408, 3.419, 7.3], [9.9, 5.67, 8.002], [2.881, 9.742, 12.024], [5.502, 9.65, 13.272], [10.489, 1.35, 7.284], [3.357, 1.663, 6.004], [9.529, 6.615, 11.837], [8.288, 2.269, 6.365], [10.393, 5.228, 12.066], [10.322, 7.866, 12.409], [4.416, 2.515, 13.575], [7.337, 7.906, 10.288], [9.252, 4.658, 5.514], [2.946, 2.609, 7.285], [0.332, 9.541, 5.853], [4.522, 9.932, 11.99], [2.288, 4.052, 7.614], [7.985, 3.82, 6.046], [8.599, 2.178, 9.0], [7.721, 2.715, 10.219], [4.647, 9.438, 7.085], [2.817, 10.389, 9.163], [0.233, 6.815, 5.831], [1.908, 10.267, 7.803], [6.268, 4.406, 8.289], [8.918, 1.454, 7.603], [4.84, 5.424, 5.682], [3.148, 3.409, 13.217], [10.433, 8.205, 8.081], [3.129, 5.522, 17.946], [6.46, 3.606, 9.682], [7.622, 9.087, 7.36], [8.97, 6.954, 10.248], [4.16, 0.255, 6.232], [5.475, 5.844, 8.256], [10.008, 3.667, 11.808], [4.175, 7.852, 6.838], [10.364, 5.351, 6.47], [8.543, 8.26, 6.307], [1.026, 4.237, 6.613], [7.184, 7.168, 13.8], [5.874, 8.046, 13.409], [4.233, 2.712, 5.088], [7.438, 1.434, 11.138], [5.255, 3.833, 5.703], [6.558, 5.836, 14.572], [6.672, 0.3, 23.605], [6.953, 2.046, 19.513], [6.675, 3.8, 23.615], [1.42, 0.298, 23.606], [0.279, 0.262, 20.02], [2.716, 9.04, 23.236], [0.332, 7.304, 19.981], [7.023, 5.577, 19.512], [9.442, 2.048, 21.846], [8.087, 0.289, 19.826], [4.482, 3.797, 16.11], [5.404, 2.044, 18.143], [9.113, 7.3, 23.658], [6.72, 5.546, 21.653], [4.486, 3.925, 18.224], [8.044, 3.794, 19.668], [6.717, 9.05, 21.648], [1.738, 5.502, 19.486], [2.796, 0.419, 19.506], [2.84, 7.268, 19.721], [5.556, 3.897, 19.973], [6.721, 2.056, 21.651], [9.789, 3.925, 16.208], [9.536, 3.757, 18.131], [1.468, 5.544, 21.653], [2.719, 2.044, 23.239], [6.672, 7.301, 23.607], [6.962, 9.034, 19.52], [8.43, 5.641, 17.986], [7.968, 9.046, 23.232], [4.188, 9.042, 21.846], [0.054, 0.298, 22.132], [7.969, 2.046, 23.236], [8.351, 1.971, 17.983], [7.969, 5.547, 23.238], [2.717, 5.542, 23.241], [0.054, 7.297, 22.132], [3.862, 7.294, 23.663], [4.367, 0.162, 18.272], [3.867, 3.792, 23.665], [0.369, 9.081, 18.03], [5.303, 7.294, 22.136], [0.446, 5.655, 18.001], [4.191, 5.544, 21.853], [9.507, 0.279, 18.394], [1.42, 7.294, 23.608], [0.057, 3.797, 22.136], [2.835, 3.519, 19.329], [1.716, 9.024, 19.49], [9.113, 0.294, 23.657], [9.44, 9.048, 21.84], [5.601, 9.036, 18.001], [3.861, 0.289, 23.659], [1.471, 2.054, 21.652], [1.75, 2.921, 13.902], [0.331, 3.812, 19.942], [5.578, 0.255, 19.991], [4.298, 7.282, 18.24], [5.308, 3.796, 22.14], [3.404, 5.012, 13.694], [1.534, 2.026, 19.589], [4.07, 7.135, 16.054], [4.193, 2.046, 21.852], [1.467, 9.045, 21.649], [9.116, 3.795, 23.659], [5.302, 0.294, 22.133], [8.136, 7.328, 19.837], [9.558, 7.327, 18.379], [1.424, 3.797, 23.614], [8.392, 9.048, 17.981], [9.441, 5.547, 21.849], [4.95, 1.646, 15.294], [8.209, 8.094, 14.645], [10.076, 8.632, 14.219], [0.509, 1.301, 13.38], [2.099, 0.594, 12.454], [4.699, 5.534, 15.203], [8.123, 6.424, 12.658], [5.575, 7.286, 19.939], [6.795, 1.968, 15.416], [3.103, 8.975, 17.924], [0.371, 1.933, 18.009], [4.753, 10.193, 14.582], [0.394, -0.116, 14.786], [8.007, 3.715, 14.748], [3.603, 0.945, 16.567], [5.68, 5.591, 17.937], [1.219, 5.186, 15.704], [3.028, 6.696, 11.249], [2.634, 9.127, 15.477], [0.618, 7.485, 15.366]]}, "run_times": ["melt and quench of 2 cells with the learned potential PET-MAD, 64 runs (164 atoms): 2,154 to 6,388 s each on 4 vCPUs (AMD EPYC, Intel Xeon).", "r²SCAN relaxation, 127 runs (164 atoms): 113 to 1,072 s each on 16 vCPUs (AMD EPYC, Intel Xeon).", "HSE06 single point, 3 runs (164 atoms): 432 to 1,224 s each on 16 vCPUs (AMD EPYC, Intel Xeon)."]}